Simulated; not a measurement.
{"formula": "BaB6", "space_group": "Pm-3m", "property": "the gap and the moments in HISS, a hybrid with two range separations", "method": {"name": "a middle-range hybrid, starting from the crystal as relaxed in r²SCAN", "program": "dft", "run_in": "HISS", "in_general": "HISS has exact exchange only at middle range (Lucero et al., 2012). Spin–orbit coupling and zero-point motion are left out. Allowing for those, in our tests it usually beat HSE06 in main-group semiconductors above 1.5 eV (tetrahedral ones mostly within 0.3), copper and silver halides, and wide-gap ionic crystals, though there it stays too narrow. Narrower gaps were too wide, and transition-metal oxides' by up to 3 eV. The DFT code gives the levels and the moments, and our own scripts find the band edges among them.", "caveats": ["The authors of HISS fitted its three parameters partly to the band gaps of a small set of solids, and this crystal may have been among them."]}, "notes": ["The DFT code calculated the crystal as relaxed in r²SCAN, with no atom moved, in HISS, which has exact exchange only at middle range, on PBE: at most 36%, where two electrons are 0.8 Å apart, and none where they meet or are far apart."], "structure": {"cell": {"a": 4.268}, "sites": [["Ba", "1a", 0, 0, 0], ["B", "6f", 0.2058, 0.5, 0.5]], "relaxed_in": "r²SCAN", "starting_structure": "a measured one from the Crystallography Open Database"}, "values": {"band_gap_by_HISS_in_eV": 0.55, "excess_of_the_least_direct_gap_over_the_band_gap_by_HISS_in_eV": 0}, "notes_on_the_results": {"notes": ["Band gap (HISS): 0.55 eV, direct, at X.", "Band gap (r²SCAN): none, or under 0.05 eV, as the valence and conduction bands touch or nearly do. They are at most 0.03 eV apart, and the search goes no further. The density of states at the Fermi level, averaged over about 0.1 eV, is under 0.02 per eV per atom."]}, "run_times": {"this_calculation": ["HISS single point (7 atoms, 256 k-points): 13 s on 16 vCPUs (Intel Xeon).", "HISS single point with band energies (7 atoms, 256 k-points, bands at 4 k-points): 23 s on 16 vCPUs (AMD EPYC).", "Together these used 9.6 vCPU-minutes."]}}